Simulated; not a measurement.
{"formula": "PuHBrCl", "space_group": "R3m", "property": "Bader charges", "method": {"name": "r²SCAN+rVV10, with Bader's analysis of the density", "program": "our DFT code", "known_error": "In our tests on over 100 crystals, our DFT code's and VASP's mean charges of an element differed by 0.01 e in the median, and by about 0.3 e at most, in perchlorates, where our DFT code's match a calculation with all the electrons."}, "notes": ["A Bader charge is not an oxidation state: in a salt it's usually smaller, and in an alloy it also counts how the atoms share the space.", "Our own script averages the atoms' charges, and gives any maximum of the density on a bond between two like atoms of a non-metal or metalloid to those atoms.", "The values leave out spin–orbit coupling.", "The remaining notes are on the crystal's structure and ground state.", "A partly filled 5f shell has several states in r²SCAN, and a calculation can end in one that is up to 0.1 eV per atom above the lowest, with another gap and another ranking of the magnetic orders.", "r²SCAN puts the filled 5f levels of plutonium too high and the empty ones too low, so the real gap may be much wider than r²SCAN's, as it was by 1.5 to 2 eV in our tests of three dioxides.", "With spin–orbit coupling a gap in r²SCAN+rVV10 is usually too narrow, so it needn't be nearer the real one than the gap without.", "r²SCAN+rVV10 can choose the wrong magnetic order, or give one to a crystal that really has none."], "caution": "The crystal's structure or ground state is in some doubt; see the notes after the results.", "values": {"mean_charges_e": {"Pu": 1.88, "H": -0.56, "Br": -0.62, "Cl": -0.69}, "mean_basin_volumes_Å3": {"Pu": 19.1, "H": 7.1, "Br": 33.3, "Cl": 29.0}}, "structure": {"cell": {"a": 3.905, "c": 20.145}, "sites": [["Pu", "3a", 0, 0, 0], ["H", "3a", 0, 0, 0.3356], ["Br", "3a", 0, 0, 0.7641], ["Cl", "3a", 0, 0, 0.5805]], "relaxed_in": "r²SCAN+rVV10", "starting_structure": "a calculated one from the Alexandria database"}, "ground_state": {"method": "r²SCAN+rVV10", "program": "our DFT code", "energy_above_hull_meV_per_atom": 0, "magnetic_order": "antiferromagnetic"}, "notes_on_the_results": {"notes": ["The remaining notes are on the crystal's structure and ground state.", "The ground state's moments on plutonium are the spins alone, without the orbital moments that spin–orbit coupling brings. The real moments on plutonium, and their order, may be quite different, or they may vanish.", "In its magnetic order, a distortion shifts atoms by up to 0.02 Å, which is averaged out in the structure that is given."]}, "run_times": {"this_property": ["Our DFT code, r²SCAN+rVV10 single point with Bader charges (16 atoms, 120 k-points, spin-polarised): 2.8 min on 16 vCPUs (Intel Xeon)."]}}